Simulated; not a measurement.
{"formula": "Tl2Ba2CuO6", "space_group": "I4/mmm", "property": "magnetic ground state among collinear orders", "method": {"name": "r²SCAN", "program": "dft", "known_error": "On oxides and halides that come out as metals without a U in our tests, it told rightly whether a magnet has a net moment or is an antiferromagnet in 25 of 44, and gave moments to 32 of 38 that have no magnetic order. Its competing phases and elements may have used one too. Put on one zero, their energies agreed within 0.13 meV per atom in nine of ten, but about one magnetic run in fifty ended in another state."}, "notes": ["The moments are spins alone, and a site's is that within a sphere whose radius is about 0.4 of its atom's shortest bond.", "The values with spin–orbit coupling rest on a further run, with no atom moved and the spins started along c. All the others leave it out.", "A measured crystal that otherwise matches it is reported with a distortion to a lower symmetry, which the calculated one lacks.", "Without a U, r²SCAN can turn an insulating oxide or halide with moments into a metal.", "r²SCAN can give a metal moments that are too large, or that the real one lacks, and can choose the wrong order."], "caution": "Some of these results are doubtful; see the notes after them.", "values": {"magnetic_order": "antiferromagnetic", "kind_of_order_is_decided_in_this_method": true, "net_moment_μB_per_formula_unit": 0.0, "site_moments_μB": {"Cu": [0.45, -0.45]}, "with_spin_orbit": {"sizes_of_spin_moments_μB": {"Cu": 0.46}}, "without_it_on_the_same_k_points": {"sizes_of_spin_moments_μB": {"Cu": 0.46}}, "list_of_orders": [{"order": "the ground state's order (spins opposed in all of the Cu–Cu pairs at 3.85 Å)", "energy_meV_per_magnetic_atom": -25}, {"order": "parallel spins (0.1 μB on Cu)", "energy_meV_per_magnetic_atom": 0}]}, "structure": {"cell": {"a": 3.864, "c": 23.587}, "sites": [["Tl", "4e", 0, 0, 0.2021], ["Ba", "4e", 0, 0, 0.4193], ["Cu", "2a", 0, 0, 0], ["O", "4c", 0, 0.5, 0], ["O", "4e", 0, 0, 0.1176], ["O", "4e", 0, 0, 0.2886]], "relaxed_in": "r²SCAN", "starting_structure": "a calculated one from the Materials Project"}, "ground_state": {"method": "r²SCAN", "program": "dft", "energy_above_hull_meV_per_atom": 0}, "notes_on_the_results": {"notes": ["By their coarse meshes of k-points, the list's energies can be several meV off.", "Spins are opposed in all of the Cu–Cu pairs at 3.86 Å and in none at 5.46 Å. The spins form alternating (110) layers, 2.7 Å apart. The pairs that O bridges at over 140° are Cu–O–Cu at 3.86 Å (180°), all opposed.", "This is the lowest state found from six collinear starts. The list's distances and energies, per Cu, are from rougher runs with fewer k-points, on the structure relaxed from parallel spins. With the two compared states relaxed and with the full k-points, this state lies 38 meV per Cu below the state without moments."]}}